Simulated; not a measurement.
{"formula": "PtTe", "space_group": "R-3m", "property": "Bader charges", "method": {"name": "r²SCAN+rVV10, with Bader's analysis of the density", "program": "our DFT code", "known_error": "In our tests on over 100 crystals, our DFT code's and VASP's mean charges of an element differed by 0.01 e in the median, and by about 0.3 e at most, in perchlorates, where our DFT code's match a calculation with all the electrons."}, "notes": ["A Bader charge is not an oxidation state: in a salt it's usually smaller, and in an alloy it also counts how the atoms share the space.", "Our own script averages the atoms' charges, and gives any maximum of the density on a bond between two like atoms of a non-metal or metalloid to those atoms.", "Electrons between the atoms, as in an electride, count as an atom's unless the density has a maximum there.", "The values leave out spin–orbit coupling."], "caution": "The crystal's structure or ground state is in some doubt; see the notes after the results.", "values": {"mean_charges_e": {"Pt": -0.38, "Te": 0.38}, "mean_basin_volumes_Å3": {"Pt": 19.7, "Te": 26.1}}, "structure": {"cell": {"a": 3.964, "c": 20.212}, "sites": [["Pt", "6c", 0, 0, 0.1301], ["Te", "6c", 0, 0, 0.4024]], "relaxed_in": "r²SCAN+rVV10", "starting_structure": "a measured one from the Crystallography Open Database"}, "ground_state": {"method": "r²SCAN+rVV10", "program": "our DFT code", "energy_above_hull_meV_per_atom": 0, "magnetic_order": "none"}, "notes_on_the_results": {"notes": ["The remaining notes are on the crystal's structure and ground state.", "Learned potentials relaxed some other structures of this formula and put them higher, and DFT didn't calculate them, so one may still be lower."]}, "run_times": {"this_property": ["Our DFT code, r²SCAN+rVV10 single point with Bader charges (4 atoms, 2,704 k-points): 15 s on 4 vCPUs (AMD EPYC)."]}}